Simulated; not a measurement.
{"formula": "La3RhIr", "space_group": "C2/m", "property": "relaxed structure and formation energy", "method": {"name": "r²SCAN", "program": "our DFT code", "known_error": "On alloys and other crystals with few anions or none in our tests, it missed measured formation enthalpies by 0.05 eV per atom and volumes by 1.5% on average. Its competing phases and elements may have used one too. Put on one zero, their energies agreed within 0.13 meV per atom in nine of ten, but about one magnetic run in fifty ended in another state."}, "notes": ["A learned potential took the relaxation's first steps, and DFT finished it. No distortion of lower symmetry was looked for, except any that an order of spins or orbitals brings, so the crystal may be unstable against one.", "The values with spin–orbit coupling rest on a further run, with no atom moved. All the others leave it out. In our tests on six compounds, our DFT code and VASP differed by 0.01 eV per atom on average in the coupling's effect on the formation energy.", "The hull is built from a list of measured and predicted phases of these elements, in the same method. Most of those were relaxed by a learned potential and then loosely by DFT, which in a few left the potential's cell as it was.", "In our tests the cohesive energies of 22 transition metals missed by 0.4 eV per atom on average, and a compound carries its elements' errors in proportion.", "The states at the Fermi level are averaged over about 0.1 eV.", "A label such as La1 counts that element's sites, in the structure's order.", "The formation energy is relative to double hcp La, fcc Rh and fcc Ir.", "Our list of phases has no other structure of this formula, so none was compared."], "structure": {"cell": {"a": 14.938, "b": 4.294, "c": 9.748, "beta": 106.36}, "sites": [["La", "4i", 0.0337, 0, 0.3004], ["La", "4i", 0.3035, 0, 0.3673], ["La", "4i", 0.3557, 0, 0.9924], ["Rh", "4i", 0.338, 0, 0.6856], ["Ir", "4i", 0.1628, 0, 0.8148]], "relaxed_in": "r²SCAN", "before_relaxation": {"source": "a calculated one from the Alexandria database", "space_group": "C2/m", "cell": {"a": 14.927, "b": 4.303, "c": 9.781, "beta": 105.9}, "sites": [["La", "4i", 0.033, 0, 0.3014], ["La", "4i", 0.3045, 0, 0.3676], ["La", "4i", 0.3566, 0, 0.9914], ["Rh", "4i", 0.338, 0, 0.6844], ["Ir", "4i", 0.1631, 0, 0.8169]]}}, "values": {"formation_energy_eV_per_atom": -0.714, "energy_above_hull_meV_per_atom": 21, "cohesive_energy_eV_per_atom": 5.59, "band_gap_eV": 0.0, "states_at_fermi_level_per_eV_per_atom": 0.62, "unenhanced_sommerfeld_coefficient_mJ_per_K2_per_mol_of_atoms": 1.46, "density_g_per_cm3": 7.88, "volume_Å3_per_atom": 30.0, "magnetic_order": "none", "formation_energy_with_spin_orbit_eV_per_atom": -0.694, "band_gap_with_spin_orbit_eV": 0.0, "states_at_fermi_level_with_spin_orbit_per_eV_per_atom": 0.62, "dimensions_of_bonding": 3, "is_polar": false, "nearest_neighbours_Å": {"La–Ir": 2.83, "La–Rh": 2.86}, "neighbours": {"La1": "1 Ir at 2.83 Å, 2 Rh at 2.86 Å and 5 La (1 at 3.90, 2 at 4.02 and 2 at 4.07 Å)", "La2": "2 Ir at 2.92 Å, 3 Rh (2 at 2.95 and 1 at 3.00 Å) and 6 La at 3.90 to 4.07 Å", "La3": "3 Ir (1 at 2.91 and 2 at 2.92 Å), 1 Rh at 2.93 Å and 5 La (2 at 3.86, 1 at 3.95 and 2 at 4.02 Å)", "Rh": "6 La at 2.86 to 3.00 Å and 1 Ir at 3.21 Å", "Ir": "6 La (1 at 2.83, 1 at 2.91 and 4 at 2.92 Å) and 1 Rh at 3.21 Å"}, "lowest_mixture_of_other_formulas": [{"formula": "La2Ir", "space_group": "Pnma", "share_of_atoms": 0.6, "formation_energy_eV_per_atom": -0.685, "structure_is_from": "Alexandria"}, {"formula": "LaRh", "space_group": "P6_3/mmc", "share_of_atoms": 0.4, "formation_energy_eV_per_atom": -0.812, "structure_is_from": "Alexandria"}], "energy_above_that_mixture_meV_per_atom": 21}, "notes_on_the_results": {"notes": ["The relaxed crystal is itself among the listed phases, one from Alexandria.", "No lower state came from starting with parallel spins."]}, "run_times": {"relaxation_and_ground_state": ["The learned potential PET-MAD, first guess at the structure, which DFT may not use (10 atoms): 12 s on 4 vCPUs (AMD EPYC).", "Our DFT code, r²SCAN single point, 5 runs (10 atoms): from 11 s (120 k-points, light settings) to 54 s (375 k-points) on 4 vCPUs, summing to 2.9 min.", "Our DFT code, r²SCAN relaxation (10 atoms, 144 k-points, 5 steps): 52 s on 4 vCPUs (Intel Xeon 6975P-C).", "Our DFT code, r²SCAN single point with band energies (10 atoms, 144 k-points, bands at 229 k-points): 47 s on 4 vCPUs (AMD EPYC).", "Our DFT code, r²SCAN single point with density of states (10 atoms, 60 k-points, 480-point k-mesh for the density of states): 34 s on 4 vCPUs (Intel Xeon Platinum 8488C).", "Our DFT code, r²SCAN+SOC single point with density of states (10 atoms, 60 k-points, 480-point k-mesh for the density of states): 4 s on one H100 GPU.", "Together these used 21 vCPU-minutes and 4 s of an H100."]}}